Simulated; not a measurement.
{"formula": "In3SbS6", "space_group": "P2_1/m", "property": "Seebeck coefficient against doping and temperature", "of": {"carriers": "holes"}, "method": {"name": "Boltzmann equation at a constant relaxation time, on HSE06's bands with spin–orbit coupling, as our own script fitted them to its levels and r²SCAN's", "program": "The DFT code and BoltzTraP2 26.3.1", "known_error": "In our only tests with gaps over 1 eV in r²SCAN, on three oxides and TiCoSb, whose gaps reach 2.2 eV, it fell short of all 14 measured coefficients, typically by a third. Our checks add no k-points between the lines that a note describes, so a value can occasionally be off by several times what they show, above all where many bands cross near an edge, as in a supercell."}, "notes": ["Each mass is that of one parabolic band with as many holes and the same conductivity or Seebeck coefficient.", "The values without an axis are for grains of all orientations side by side. In so low a symmetry the axes are the conductivity's principal ones, which are found anew at each doping and temperature.", "While one sign of carrier conducts, the coefficient depends on how the relaxation time changes with energy, and not on its length. The second set of values has scattering in proportion to the density of states, which in doped crystals missed measurements by more, nearly always falling short, and sometimes had the wrong sign.", "The highest power factor is sought among the dopings of 10¹⁷ to 10²¹ per cm³ that give the coefficient the carriers' own sign, and leave the Fermi level within 0.5 eV of the gap.", "Doping only moves the Fermi level in the static crystal's bands, which is crude at 10²¹ per cm³. Phonon drag and polarons are left out, and whether the crystal can be so doped or so heated isn't calculated.", "The remaining notes are on the crystal's structure and ground state.", "The gap in r²SCAN+rVV10 is typically 20 to 30% too narrow, by our tests."], "caution": "The crystal's structure or ground state is in some doubt; see the notes after the results.", "values": {"net_doping_per_cm3": [1e+18, 1e+19, 1e+20, 1e+21], "seebeck_coefficient_microvolt_per_K": {"300 K": [624, 426, 231, 71], "600 K": [706, 507, 311, 129], "900 K": [749, 551, 353, 162]}, "seebeck_coefficient_with_scattering_by_density_of_states_microvolt_per_K": {"300 K": [578, 380, 183, 39], "600 K": [658, 460, 264, 97], "900 K": [711, 512, 316, 135]}, "seebeck_coefficient_by_axis_microvolt_per_K": {"best conducting": {"300 K": [595, 397, 265, 89], "600 K": [732, 533, 335, 142], "900 K": [762, 563, 365, 165]}, "second": {"300 K": [659, 460, 202, 42], "600 K": [674, 476, 280, 110], "900 K": [729, 531, 334, 154]}, "third": {"300 K": [614, 416, 218, 56], "600 K": [687, 488, 291, 109], "900 K": [740, 542, 344, 161]}}, "conductivity_over_relaxation_time_1e18_per_ohm_m_s": {"300 K": [0.014, 0.14, 1.4, 11], "600 K": [0.012, 0.12, 1.1, 9.6], "900 K": [0.0098, 0.098, 0.97, 8.6]}, "conductivity_over_relaxation_time_by_axis_1e18_per_ohm_m_s": {"best conducting": {"300 K": [0.017, 0.17, 1.7, 19], "600 K": [0.018, 0.18, 1.8, 17], "900 K": [0.017, 0.17, 1.6, 16]}, "second": {"300 K": [0.017, 0.17, 1.6, 8.6], "600 K": [0.011, 0.11, 1.1, 7.5], "900 K": [0.0084, 0.084, 0.82, 6.7]}, "third": {"300 K": [0.0077, 0.077, 0.76, 4.8], "600 K": [0.0056, 0.056, 0.55, 4.1], "900 K": [0.0044, 0.044, 0.43, 3.6]}}, "fermi_level_below_the_valence_band_top_eV": {"300 K": [-0.13, -0.07, 0.0, 0.11], "600 K": [-0.31, -0.19, -0.07, 0.09], "900 K": [-0.51, -0.33, -0.15, 0.06]}, "conductivity_mass_in_electron_masses": {"300 K": [2.0, 2.0, 2.0, 2.6], "600 K": [2.4, 2.5, 2.5, 2.9], "900 K": [2.9, 2.9, 2.9, 3.3]}, "seebeck_mass_in_electron_masses": {"300 K": [2.7, 2.7, 2.7, 2.5], "600 K": [2.6, 2.6, 2.6, 2.5], "900 K": [2.4, 2.4, 2.4, 2.3]}, "highest_power_factor_over_relaxation_time_1e10_W_per_m_K2_s": {"300 K": 8.6, "600 K": 17, "900 K": 23}, "doping_at_that_power_factor_per_cm3": {"300 K": 3e+20, "600 K": 6e+20, "900 K": 8e+20}, "seebeck_coefficient_at_that_power_factor_microvolt_per_K": {"300 K": 156, "600 K": 168, "900 K": 177}, "gap_of_these_bands_eV": 2.23}, "structure": {"cell": {"a": 12.274, "b": 3.861, "c": 10.661, "beta": 114.55}, "sites": [["In", "2e", 0.0306, 0.25, 0.152], ["In", "2e", 0.3671, 0.25, 0.8963], ["In", "2e", 0.788, 0.25, 0.5088], ["Sb", "2e", 0.4086, 0.25, 0.3196], ["S", "2e", 0.0656, 0.25, 0.4003], ["S", "2e", 0.1086, 0.25, 0.9591], ["S", "2e", 0.4107, 0.25, 0.557], ["S", "2e", 0.5815, 0.25, 0.9187], ["S", "2e", 0.7469, 0.25, 0.2608], ["S", "2e", 0.7554, 0.25, 0.7298]], "relaxed_in": "r²SCAN+rVV10", "starting_structure": "a calculated one from the Alexandria database"}, "ground_state": {"method": "r²SCAN+rVV10", "program": "dft", "energy_above_hull_meV_per_atom": 32, "magnetic_order": "none"}, "notes_on_the_results": {"notes": ["The bands are r²SCAN's, corrected by a fit to HSE06's own levels at 36 k-points. Near the edges the fit misses a point that is left out of it by about 6 meV, on average.", "The bands have a gap of 2.23 eV, against a gap of 1.83 eV in r²SCAN with spin–orbit coupling.", "Within 0.3 eV of their top, the valence bands have maxima at Γ (one valley) and at a point near k = (0, 0.21, 0) (2 valleys, 0.10 eV lower). Here k is in the reciprocal axes of the conventional cell. Valleys with a barrier of under 15 meV between them count as one. Where two bands cross, the interpolation can make the crossing look like a valley.", "The sums count the calculated bands' states within 1.2 eV of the band edges, with BoltzTraP2's limit on the Fermi function's argument (fd._FD_XMAX) set to 60. For the second set, our script finds the mean squared velocity at each energy in bins of 0.005 meV, on up to eight randomly shifted k-meshes.", "BoltzTraP2 interpolated the bands from 2,429 k-points that symmetry leaves distinct, and misses further points near the edges by about 1 meV. The crystal's lattice planes lie up to 11.2 Å apart, so each k-point near a band edge was put on a line of 16 across the zone, at right angles to those planes. As a check, the sums were repeated with lines of half as many, and with a Fourier series that is smoother from one line to the next, each time with other random shifts. That changes the given tables of Seebeck coefficients and conductivities by 1% or less, with a coefficient's size taken as at least 86 μV/K and at most 500.", "The remaining notes are on the crystal's structure and ground state.", "The crystal's relaxation moved far from the starting structure.", "The crystal's strongest bonds, judged by their lengths, formed layers before its relaxation, and now form a three-dimensional network."]}, "run_times": {"this_property": ["r²SCAN single point (20 atoms, 18 k-points): 13 s on 4 vCPUs (AMD EPYC).", "r²SCAN single point (20 atoms, 84 k-points): 10 s on 16 vCPUs (AMD EPYC).", "r²SCAN single point with band energies, 4 runs (20 atoms, 18 k-points): from 10 s (bands at 20 k-points) to 19 s (bands at 72 k-points) on 16 vCPUs (AMD EPYC), summing to 56 s.", "r²SCAN+SOC single point with band energies, 9 runs (20 atoms, 18 k-points): from 10 s (bands at 6 k-points) to 1.7 min (bands at 78 k-points) on 16 vCPUs, summing to 5.8 min.", "Gaussian-process model of a hybrid's correction to the bands, 3 runs: 2 to 3 s each on 4 vCPUs (Intel Xeon), summing to 8 s.", "HSE06+SOC single point with band energies, 5 runs (20 atoms, 15 k-points, bands at 6 k-points, light settings): 66 s to 4.2 min each on 32 vCPUs, summing to 14 min.", "r²SCAN+SOC single point with band energies, 26 runs (20 atoms, 18 k-points): from 59 s to 5.0 min (both of those: bands at 80 k-points) on 16 vCPUs (Intel Xeon), summing to 66 min.", "BoltzTraP2, band interpolation and Boltzmann transport, 3 runs (20 atoms, 17 bands): from 19 s (1,225 irreducible k-points) to 55 s (2,429 irreducible k-points) on 4 vCPUs (AMD EPYC), summing to 1.8 min.", "BoltzTraP2, band interpolation and search for valleys (20 atoms, 17 bands, 357 irreducible k-points): 3 s on 4 vCPUs (AMD EPYC).", "Together these used 27 vCPU-hours."]}}